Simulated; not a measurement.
{"formula": "KTl2UCl6", "space_group": "C2/m", "property": "orbital make-up of the electronic states", "method": {"name": "r²SCAN+U (U = 1 eV on uranium), with Löwdin's projections of the states", "program": "dft", "known_error": "We haven't tested it with a U on an f shell, and without a U another choice of orbitals often changes a share by 10 to 60% of itself, and typically moves a centre by 0.1 eV, or by 0.3 for an early metal's d and 0.7 for a metal's p."}, "notes": ["The DFT code projects the states on free atoms' orbitals, made orthogonal by Löwdin's method, and our own script averages over energy, so counts and shares are approximate.", "A shell's centre is the mean energy of the middle 80% of its filled states, over all its element's atoms, and its marks are the means around their 10% and 90% points. Its count includes its share of the bonds, so a formally empty shell has one too.", "Energies are from the valence-band top, and states are counted down to −12 eV, or −17 for K 3p, Tl 6s, Tl 6p, U 6d and Cl 3p. A shell may have gaps between its marks, so its centre is a mean and needn't be a level. Weight in a distant band can pull a mark far out, and the centre too.", "The U lowers the filled states of the shell that it acts on and raises the empty ones, so these figures depend on its size.", "In reality the 5f states of U are much changed by spin–orbit coupling and by correlation, which are left out, so their figures are only a rough guide.", "The shares of the highest filled and the lowest empty state are means over any states that are degenerate with them. Those within 0.3 eV can differ, since a flatter band nearby can outweigh that state.", "The rest of the states lies in shells that aren't named, such as most elements' outer s, or in no orbital, as between the atoms. Most metals' empty p shells aren't projected on, so their neighbours' counts and shares take in part of that weight.", "The d shell of U is wide enough to take in part of the neighbours' states, so its weight in the filled states can be too high.", "These states are calculated without spin–orbit coupling, which would split Tl 6p.", "The remaining notes are on the crystal's structure and ground state.", "The ground state's moments on uranium are the spins alone, without the orbital moments that spin–orbit coupling brings. The real moments on uranium, and their order, may be quite different, or they may vanish.", "In our tests on UO₂, CeO₂ and CeF₃, the gap in r²SCAN+U was about 1 to 3 eV too narrow (against the measured gaps in Chen and Kaltsoyannis, J. Phys. Chem. C 126, 11426, 2022; Lukens et al., Chemical Science, 2023; and Itoh et al., Journal of Luminescence, 2009).", "With spin–orbit coupling a gap in r²SCAN+U is usually too narrow, so it needn't be nearer the real one than the gap without.", "r²SCAN+U can choose the wrong magnetic order, or give one to a crystal that really has none."], "caution": "The crystal's structure or ground state is in some doubt; see the notes after the results.", "values": {"filled_shells": {"K 3p": {"electrons_per_atom": 6.0, "centre_eV": -14.14, "lower_mark_eV": -14.2, "upper_mark_eV": -14.1}, "Tl 6s": {"electrons_per_atom": 2.0, "centre_eV": -5.63, "lower_mark_eV": -6.6, "upper_mark_eV": -3.1}, "Tl 6p": {"electrons_per_atom": 0.6, "centre_eV": null, "lower_mark_eV": null, "upper_mark_eV": -3.8}, "U 6d": {"electrons_per_atom": 1.6, "centre_eV": null, "lower_mark_eV": null, "upper_mark_eV": -3.9}, "U 5f": {"electrons_per_atom": 3.2, "centre_eV": -0.09, "lower_mark_eV": -2.2, "upper_mark_eV": 0.0}, "Cl 3p": {"electrons_per_atom": 5.5, "centre_eV": -4.1, "lower_mark_eV": -5.1, "upper_mark_eV": -3.3}}, "shares_within_0.3_eV_of_the_valence_band_top_percent": {"U 5f": 96, "Cl 3p": 3}, "shares_within_0.3_eV_of_the_conduction_band_bottom_percent": {"Tl 6p": 85, "Cl 3p": 3, "U 6d": 2, "U 5f": 1, "the rest": 10}, "shares_of_the_highest_filled_state_percent": {"U 5f": 95, "Cl 3p": 5}, "shares_of_the_lowest_empty_state_percent": {"Tl 6p": 85, "U 6d": 2, "Cl 3p": 2, "the rest": 11}, "other_spins_edge_below_the_valence_band_top_eV": 2.94, "other_spins_edge_above_the_conduction_band_bottom_eV": 0.02, "top_and_bottom_have_opposite_spins": false}, "structure": {"cell": {"a": 13.272, "b": 7.755, "c": 7.972, "beta": 123.62}, "sites": [["K", "2a", 0, 0, 0], ["Tl", "4i", 0.2471, 0, 0.7144], ["U", "2d", 0, 0.5, 0.5], ["Cl", "4i", 0.2722, 0, 0.1484], ["Cl", "8j", 0.0778, 0.2534, 0.3447]], "relaxed_in": "r²SCAN+U (U = 1 eV on uranium)", "starting_structure": "a calculated one from the Alexandria database"}, "ground_state": {"method": "r²SCAN+U", "program": "dft", "energy_above_hull_meV_per_atom": 42, "magnetic_order": "ferromagnetic", "kind_of_order_is_decided_in_this_method": false}, "notes_on_the_results": {"notes": ["Part of Tl 6p lies far down, among the s bands, which pull its lower mark down to −16.3 eV, and can pull its centre too, which comes out at −6.00 eV, so neither is given as a value.", "Part of U 6d lies far down, among the s bands, which pull its lower mark down to −16.4 eV, and can pull its centre too, which comes out at −6.77 eV, so neither is given as a value.", "The highest energy at which K 3p holds most of the states is −14.10 eV, and the next band begins 1.85 eV above that.", "The remaining notes are on the crystal's structure and ground state.", "The magnetic order is undecided, since the lowest states are too close to rank with confidence. The spins lie 7.7 Å or more apart and hardly couple, so they would be paramagnetic at all but the lowest temperatures.", "The electrons with a U may settle in several states, and this is the lowest that a search found in this cell."]}, "run_times": {"this_property": ["r²SCAN+U single point with density of states (10 atoms, 4×4×4 k-mesh, 9×9×9 k-mesh for the density of states, spin-polarised): 99 s on 16 vCPUs (Intel Xeon)."]}}